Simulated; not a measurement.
{"formula": "YMn6In6", "space_group": "Imm2", "property": "relaxed structure and formation energy", "method": {"name": "r²SCAN", "program": "dft", "known_error": "On magnetic metals in our tests, it missed measured formation enthalpies by 0.08 eV per atom and volumes by 2% on average. Its competing phases and elements may have used any of our builds. Put on one zero, their energies agreed within 0.13 meV per atom in nine of ten, but about one magnetic run in fifty ended in another state."}, "notes": ["The hull is built from a list of measured and predicted phases of these elements, in the same method. Most of those were relaxed by a learned potential and then loosely by DFT, which in a few left the potential's cell as it was.", "In our tests the cohesive energies of 22 transition metals missed by 0.4 eV per atom on average, and a compound carries its elements' errors in proportion.", "The states at the Fermi level are averaged over about 0.1 eV.", "A label such as Mn1 counts that element's sites, in the structure's order.", "Our list of phases has no other structure of this formula, so none was compared.", "A non-collinear magnetic order, of which none was calculated, may be lower.", "r²SCAN can give a metal moments that are too large, or that the real one lacks, and can choose the wrong order.", "r²SCAN's large moments on Mn made several metals' volumes over 5% too large in our tests."], "structure": {"cell": {"a": 9.403, "b": 9.652, "c": 5.614}, "sites": [["Y", "2a", 0, 0, 0], ["Mn", "4c", 0.2434, 0, 0.4925], ["Mn", "8e", 0.2491, 0.2539, 0.7575], ["In", "4c", 0.3389, 0, 0.9835], ["In", "4d", 0, 0.1708, 0.5056], ["In", "4d", 0, 0.343, 0.0146]], "relaxed_in": "r²SCAN", "before_relaxation": {"source": "a guess, made by putting other elements into a known structure and scaling its cell", "space_group": "Immm", "cell": {"a": 5.322, "b": 9.292, "c": 9.446}, "sites": [["Y", "2a", 0, 0, 0], ["Mn", "4h", 0, 0.2621, 0.5], ["Mn", "8k", 0.25, 0.25, 0.25], ["In", "4g", 0, 0.3381, 0], ["In", "4i", 0, 0, 0.3465], ["In", "4j", 0.5, 0, 0.1969]]}}, "values": {"formation_energy_eV_per_atom": -0.175, "energy_above_hull_meV_per_atom": 13, "cohesive_energy_eV_per_atom": 3.09, "band_gap_eV": 0.0, "states_at_fermi_level_per_eV_per_atom": 0.59, "unenhanced_sommerfeld_coefficient_mJ_per_K2_per_mol_of_atoms": 1.4, "density_g_per_cm3": 7.22, "volume_Å3_per_atom": 19.6, "magnetic_order": "antiferromagnetic", "kind_of_order_is_decided_in_this_method": true, "net_moment_μB_per_formula_unit": 0.0, "dimensions_of_bonding": 3, "is_polar": true, "nearest_neighbours_Å": {"Mn–Mn": 2.72, "Mn–In": 2.82, "Y–In": 3.19}, "neighbours": {"Y": "8 In at 3.19 to 3.31 Å and 12 Mn (2 at 3.59 and 10 at 3.65 Å)", "Mn1": "4 Mn (2 at 2.72 and 2 at 2.87 Å), 6 In at 2.82 to 3.00 Å and 2 Y at 3.59 and 3.65 Å [distorted icosahedron]", "Mn2": "4 Mn (1 at 2.72, 2 at 2.81 and 1 at 2.87 Å), 6 In at 2.83 to 2.95 Å and 2 Y at 3.65 Å [icosahedron]", "In1": "6 Mn at 2.89 to 3.00 Å, 7 In (1 at 3.03 and 6 at 3.39 to 3.67 Å) and 1 Y at 3.19 Å", "In2": "6 Mn (2 at 2.82, 2 at 2.83 and 2 at 2.85 Å), 5 In at 3.22 to 3.52 Å and 2 Y at 3.23 and 3.28 Å", "In3": "6 Mn (2 at 2.85 and 4 at 2.88 Å), 7 In at 3.03 to 3.67 Å and 1 Y at 3.31 Å"}, "lowest_mixture_of_other_formulas": [{"formula": "Mn3In", "space_group": "P6_3/mmc", "share_of_atoms": 0.527, "formation_energy_eV_per_atom": -0.032, "structure_is_by_analogy": true}, {"formula": "YIn3", "space_group": "Pm-3m", "share_of_atoms": 0.308, "formation_energy_eV_per_atom": -0.528, "structure_is_from": "the Materials Project"}, {"formula": "Mn2In3", "space_group": "P-3m1", "share_of_atoms": 0.165, "formation_energy_eV_per_atom": -0.052, "structure_is_by_analogy": true}], "energy_above_that_mixture_meV_per_atom": 13}, "notes_on_the_results": {"notes": ["DFT reaches this structure both by itself and after a learned potential has taken the relaxation's first steps. No distortion of lower symmetry was looked for, except any that an order of spins or orbitals brings, so the crystal may be unstable against one.", "The crystal's relaxation began in space group Immm with 13 atoms in the primitive cell, and didn't keep that symmetry.", "The formation energy is relative to hcp Y (ferromagnetic in r²SCAN, unlike the real metal; the moments lower that metal by about 40 meV per Y atom), antiferromagnetic δ-Mn (lower in r²SCAN than its usual form) and tetragonal In.", "Against the structure on which the magnetic orders were first compared, the lowest one's relaxation shifts atoms by up to 0.12 Å."]}, "run_times": {"relaxation_and_ground_state": ["The learned potential PET-OMat, first guess at the structure, which DFT may not use (13 atoms): 9 s on 4 vCPUs (Intel Xeon).", "r²SCAN single point, 5 runs (13 atoms, spin-polarised): from 12 s (45 k-points) to 32 s (144 k-points, light settings) on 4 vCPUs (AMD EPYC), summing to 96 s.", "r²SCAN single point, 18 runs (spin-polarised): from 9 s to 43 s (both of those: 13 atoms, 144 k-points, light settings) on 16 vCPUs, summing to 5.9 min.", "r²SCAN relaxation, 6 runs (spin-polarised): from 12 s (13 atoms, 75 k-points, 5 steps) to 1.9 min (26 atoms, 72 k-points, 7 steps) on 16 vCPUs (AMD EPYC), summing to 3.9 min.", "r²SCAN single point with band energies (26 atoms, 180 k-points, bands at 111 k-points, spin-polarised): 2.2 min on 16 vCPUs (AMD EPYC).", "Together these used 3.3 vCPU-hours."]}}